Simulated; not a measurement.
{"formula": "FrNp2O6", "space_group": "P-1", "property": "magnetic ground state among collinear orders", "method": {"name": "r²SCAN", "program": "dft", "known_error": "On compounds of Ce, Yb and the actinides in our tests, it told rightly whether a magnet has a net moment or is an antiferromagnet in 29 of 41, and gave moments to 30 of 43 that have no magnetic order."}, "notes": ["The moments are spins alone, and a site's is that within a sphere whose radius is about 0.4 of its atom's shortest bond.", "A label such as Np2 counts that element's sites, in the structure's order.", "The values with spin–orbit coupling rest on a further run, with no atom moved and the spins started along c. All the others leave it out. A small change in an actinide's spin doesn't show that the coupling matters little.", "Nearly all the compounds of Fr from which the hull is built are copies of like elements' compounds, so a missing competing phase is likelier than usual.", "A partly filled 5f shell has several states in r²SCAN, and a calculation can end in one that is up to 0.1 eV per atom above the lowest, with another gap and another ranking of the magnetic orders. An order of the 5f electrons can distort a crystal far more here than it really does: in our tests it strained a cubic one by 3.5%.", "The moments on neptunium are the spins alone, without the orbital moment, which opposes the spin and is usually as large or larger. The real moments on neptunium, and their order, may be quite different, or they may vanish.", "r²SCAN puts the filled 5f levels of neptunium too high and the empty ones too low, so the real gap may be much wider than r²SCAN's, as it was by 1.5 to 2 eV in our tests of three dioxides.", "With spin–orbit coupling a gap in r²SCAN is usually too narrow, so it needn't be nearer the real one than the gap without."], "caution": "Some of these results are doubtful; see the notes after them.", "values": {"magnetic_order": "ferrimagnetic", "kind_of_order_is_decided_in_this_method": true, "net_moment_μB_per_formula_unit": 0.0, "site_moments_μB": {"Np2": 0.97, "Np1": -1.66, "Np3": 1.63, "Np4": -0.93, "O4": -0.07, "O6": 0.04, "O3": 0.09, "O2": -0.05}, "with_spin_orbit": {"sizes_of_spin_moments_μB": {"Np": {"from": 0.86, "to": 1.52}}}, "without_it_on_the_same_k_points": {"sizes_of_spin_moments_μB": {"Np": {"from": 0.93, "to": 1.66}}}, "list_of_orders": [{"order": "parallel spins", "energy_meV_per_magnetic_atom": 0}, {"order": "spins opposed in half of the Np–Np pairs at 3.94 Å, none at 6.80 Å, 3/4 at 6.82 Å and none at 6.85 Å", "energy_meV_per_magnetic_atom": 1.3}, {"order": "spins opposed in half of the Np–Np pairs at 3.94 Å, none at 6.80 Å, half at 6.82 Å and 2/3 at 6.85 Å", "energy_meV_per_magnetic_atom": 7.5}, {"order": "the ground state's order (spins opposed in 2/3 of the Np–Np pairs at 3.94 Å, all at 6.80 Å, 5/8 at 6.82 Å and 2/3 at 6.85 Å)", "energy_meV_per_magnetic_atom": 8.2}]}, "structure": {"cell": {"a": 7.9, "b": 7.912, "c": 7.914, "alpha": 90.11, "beta": 119.66, "gamma": 119.72}, "sites": [["Fr", "2i", 0.2496, 0.6248, 0.3842], ["Np", "1a", 0, 0, 0], ["Np", "1b", 0, 0, 0.5], ["Np", "1d", 0.5, 0, 0], ["Np", "1e", 0.5, 0.5, 0], ["O", "2i", 0.1303, 0.052, 0.3308], ["O", "2i", 0.2086, 0.9133, 0.6689], ["O", "2i", 0.2223, 0.2894, 0.0631], ["O", "2i", 0.2817, 0.9366, 0.0745], ["O", "2i", 0.2864, 0.3281, 0.7075], ["O", "2i", 0.3663, 0.6619, 0.9273]], "relaxed_in": "r²SCAN", "starting_structure": "a guess, made by putting other elements into another crystal's structure, with its cell estimated from like compounds, by learned potentials and a fit to DFT's volumes"}, "ground_state": {"method": "r²SCAN", "program": "dft", "energy_above_hull_meV_per_atom": 0}, "notes_on_the_results": {"notes": ["By their coarse meshes of k-points, the list's energies can be several meV off.", "The crystal's relaxation began in space group Fd-3m with 18 atoms in the primitive cell, and didn't keep that symmetry.", "Spins are opposed in all of the Np1–Np3 pairs at 3.95 Å and in all of the Np3–Np4 pairs at 3.96 Å. The pairs that O bridges at over 140° are Np–O–Np at 3.99 Å (142°), all opposed.", "This is the lowest state found from 21 collinear starts. The list's distances and energies, per Np, are from rougher runs with fewer k-points, on one structure from earlier in the search, far from the final one. With the two compared states relaxed and with the full k-points, this state lies 56 meV per Np below parallel spins. The list leaves out further states, from +11.4 up. In the list, the states at 0 and +1.3 are metals.", "This order ends lower than in the list, after a relaxation that strains the crystal by up to 1.4% and shifts atoms by up to 0.26 Å.", "The starting structure's symmetry leaves electrons in a partly filled degenerate level, so strains that split it were tried too, and led to this state. Parallel spins weren't found with it split alike, so the difference between the two isn't a coupling of spins alone.", "Spin–orbit coupling, which the search of orders leaves out, splits an f shell's levels by itself, so the real crystal may gain nothing by distorting."]}}